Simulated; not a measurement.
{"formula": "Sr2Mg4Zn3Al", "space_group": "P-4m2", "property": "electric field gradients and quadrupole couplings", "method": {"name": "r²SCAN", "program": "dft", "known_error": "In our tests on 74 crystals, 83 quadrupole couplings of various elements lay typically 10% from the measured ones, and within 25% four times in five, though small ones can be far off."}, "notes": ["The gradients are for atoms at rest. Vzz is the tensor's principal value of largest size. A coupling is the size of eQVzz/h, for the isotope's tabulated quadrupole moment Q (Stone, IAEA, INDC(NDS)-0833, 2021). A site's number counts its element's sites in the structure's order."], "structure": {"cell": {"a": 4.553, "c": 11.843}, "sites": [["Sr", "2g", 0, 0.5, 0.2545], ["Mg", "1a", 0, 0, 0], ["Mg", "1b", 0.5, 0.5, 0], ["Mg", "2g", 0, 0.5, 0.6321], ["Zn", "1c", 0.5, 0.5, 0.5], ["Zn", "2g", 0, 0.5, 0.8609], ["Al", "1d", 0, 0, 0.5]], "relaxed_in": "r²SCAN", "starting_structure": "a calculated one from the Alexandria database"}, "values": {"sites": {"Sr": {"Vzz_1e21_V_per_m2": 1.44, "asymmetry": 0.2, "isotope": "87Sr", "quadrupole_coupling_size_MHz": 10.6, "highest_NQR_line_MHz": 1.76}, "Mg1": {"Vzz_1e21_V_per_m2": -0.16, "asymmetry": 0.0, "isotope": "25Mg", "quadrupole_coupling_size_MHz": 0.772, "highest_NQR_line_MHz": 0.231}, "Mg2": {"Vzz_1e21_V_per_m2": -0.09, "asymmetry": 0.0, "isotope": "25Mg", "quadrupole_coupling_size_MHz": 0.438, "highest_NQR_line_MHz": 0.131}, "Mg3": {"Vzz_1e21_V_per_m2": 0.34, "asymmetry": 0.39, "isotope": "25Mg", "quadrupole_coupling_size_MHz": 1.66, "highest_NQR_line_MHz": 0.483}, "Zn1": {"Vzz_1e21_V_per_m2": -1.42, "asymmetry": 0.0, "isotope": "67Zn", "quadrupole_coupling_size_MHz": 4.19, "highest_NQR_line_MHz": 1.26}, "Zn2": {"Vzz_1e21_V_per_m2": -1.18, "asymmetry": 0.13, "isotope": "67Zn", "quadrupole_coupling_size_MHz": 3.47, "highest_NQR_line_MHz": 1.04}, "Al": {"Vzz_1e21_V_per_m2": -1.78, "asymmetry": 0.0, "Vzz_axis": "along c", "isotope": "27Al", "quadrupole_coupling_size_MHz": 6.31, "highest_NQR_line_MHz": 1.89}}}, "ground_state": {"method": "r²SCAN", "program": "dft", "energy_above_hull_meV_per_atom": 93, "magnetic_order": "none"}, "notes_on_the_results": {"notes": ["By Löwdin's projections, Al's p orbital along the axis of Vzz holds 1.14 electrons, and the two across it 1.04 each on average. These counts move charge from anions to cations, so they compare only between sites with like neighbours, and to about 0.03 electron. In our tests an imbalance of under 0.2 electron followed the gradient poorly.", "At Sr, Mg1, Mg2, Mg3, Zn1 and Zn2, a coarser mesh of k-points may change the gradient by up to a quarter, or by 0.04 × 10²¹ V/m² where it is small."]}, "run_times": {"this_property": ["r²SCAN single point with electric field gradients, 2 runs (10 atoms): 16 s (768 k-points) and 17 s (1,620 k-points) on 16 vCPUs.", "r²SCAN single point (10 atoms, 384 k-points): 15 s on 4 vCPUs (AMD EPYC).", "Together these used 9.8 vCPU-minutes."]}}